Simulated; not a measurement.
{"film": "amorphous InGaZnO₄ of low density (5.53 g/cm³)", "defect": "one added H", "method": "Plane-wave PAW DFT in VASP 6.6.1, with the potentials In_d, Ga_d_GW, Zn, O and H, at 450 eV, in a periodic amorphous cell of about 72 metal atoms, made self-consistent at the one k-point (¼, ¼, ¼). Each run begins with a rough one in PBEsol, which in a charged cell gives a BRMIX warning, as it starts from neutral atoms. Every run is a single point at a structure that r²SCAN relaxed in our DFT code, in a cell that a learned potential had quenched. A defect's structure is a minimum from a search about one site. It needn't be the lowest there, nor its charge the stable one. The cell has one defect for about 100 O, and a uniform background cancels any charge. Its O are matched to the perfect film's by the least movement, which also names any vacant site, and a distance from the defect is from the nearest of that site and its H. r²SCAN and LAK are meta-GGAs, and HSE06 is a screened hybrid. A quadrupole coupling, as NMR sees it, is C_Q = eQV_zz/h, where V_zz is the largest principal value in size of the electric field gradient at the nucleus, with the atoms at rest and no spin. η is that tensor's asymmetry, from 0 to 1, and near 1 the sign of C_Q means little. Q is 2.85783 for ²H, −25.58 for ¹⁷O, 772 for ¹¹⁵In, 107 for ⁷¹Ga and 122 for ⁶⁷Zn, in mb (Pyykkö, Mol. Phys. 116, 1328, 2018), the last good to 8%. The cores are frozen, so their polarisation is left out. The atoms described are any H, any hydroxyl's O, the nearest metal to any H on metal and, where electrons are trapped, the nearby metal or pair of metals whose spheres gain most s electrons in r²SCAN. Beside an H, those must also match the metals that hold the electrons in our DFT code. If that leaves no O or no metal, the most changed one is added, which is that within 4 Å whose 1s level the defect moves most, up or down. In, Ga and Zn count as bonded to O within 2.65, 2.35 and 2.5 Å, and to H within 2.45, 2.2 and 2.25, and H to O within 1.3.", "film's_making": "The film is modelled by 8 cubic, periodic and stoichiometric cells of 168 atoms, with no surface and no hydrogen of their own. A learned potential cooled each from a melt, at 10 K/ps from 1,900 to 700 K, in a swollen box that it then released, which left it less dense, with wider voids. r²SCAN relaxed the cells to zero pressure, though a cube keeps a shear stress of about 1 GPa, and aged them: it put a vacancy (neutral, and +2) or a proton at each O, or a hydride beside each metal atom, relaxed, undid that and relaxed again, and kept any form that was over 0.04 eV lower with no O–O or metal–metal bond. A wider search can still find lower ones. A sputtered or ALD film isn't made so, and its structure may differ.", "known_errors": "Against PySCF's r²SCAN with all electrons in 11 small molecules, the gradients at In, Ga and Zn were on average 10 to 12% too small with the usual potentials, and 2 to 4% with semicore ones, which free the next s and p shells. With either they were about 4% too small at O, and 3% too large at H. In four cells of amorphous InGaZnO₄, semicore potentials raised In's by 10%, Ga's by 9% and Zn's by 4%. No value here is corrected for that. In five defects' cells with the usual potentials, a cutoff of 600 eV or four k-points moved an element's in r²SCAN by under 1% on average. No larger cell was tried, and no second code has repeated a film.", "lab_check": "Against seven measured couplings of Zn, Ga and O in crystalline oxides and hydroxides, r²SCAN's median miss was 20%, which misses our bar of 15%, LAK's 20% and HSE06's 18%. r²SCAN's were 20 to 26% too small at three Ga, 43% at the one Zn, and up to 17% too large at three O. With semicore potentials, which we tried afterwards, its median miss was 18%. We found none at In or H, or in a film.", "series": "Quadrupole couplings: added H atoms in amorphous InGaZnO₄ of low density (5.53 g/cm³)", "cell": {"name": "cell 8, site 88", "atoms_with_no_defect": "In24 Ga24 Zn24 O96", "side_Å": 13.19, "film's_density_g/cm³": 5.53}, "charge": "−1", "hydrogen_is": "H on metal", "atoms_within_4_Å_of_the_defect_or_described_below,_by_their_numbers_in_this_cell,_xyz_in_Å": "H 168: 0.00 0.00 0.00; In 9: -1.39 1.16 -0.03; In 18: 1.03 -1.12 -1.39; O 145: 1.31 0.73 -2.20; O 77: -2.02 0.36 1.81; O 89: -0.90 -0.98 -2.40; O 122: 1.78 1.59 1.60; O 157: 2.49 -1.52 0.17; Zn 65: -0.18 -0.77 2.83; O 140: -0.46 -2.40 1.93; O 88: -3.10 0.14 -0.82; O 156: -1.43 2.22 -1.98; O 106: -0.94 3.17 0.47; O 125: 0.73 -3.20 -0.81; In 17: -0.44 0.87 -3.31; In 8: 3.05 -0.08 1.61; Ga 38: -2.67 -1.20 -2.01; In 5: 1.38 -3.15 1.36; O 120: 1.85 -1.19 2.99", "about_this_form": ["This form came from a search for H on metal, which usually isn't the lowest at this charge: in r²SCAN a hydroxyl beside a metal–metal bond is often lower."], "nuclei": [{"nucleus": "²H of atom 168", "is": "an H on metal", "neighbours_(and_how_many_O_each_metal_has)": "In at 1.81 Å (4 O), In at 2.06 Å (5 O); nearest O at 2.66 and 2.74 Å", "C_Q_MHz": {"r²SCAN": 0.061, "LAK": 0.064, "HSE06": 0.062}, "η": {"r²SCAN": 0.24, "LAK": 0.25, "HSE06": 0.24}}, {"nucleus": "¹⁷O of atom 145", "is": "the most changed O within 4 Å", "neighbours_(and_how_many_O_each_metal_has)": "In at 2.03 Å (6 O), In at 2.04 Å (5 O), In at 2.07 Å (5 O)", "from_the_defect_Å": 2.66, "in_the_perfect_film": "In at 2.03 Å (5 O), In at 2.06 Å (6 O), In at 2.09 Å (5 O)", "moved_from_there_Å": 0.22, "in_the_perfect_film_in_r²SCAN": {"C_Q_MHz": 4.49, "η": 0.69}, "C_Q_MHz": {"r²SCAN": 5.09, "LAK": 4.71, "HSE06": 5.36}, "η": {"r²SCAN": 0.37, "LAK": 0.31, "HSE06": 0.39}}, {"nucleus": "¹¹⁵In of atom 9", "is": "the nearest metal to an H on metal", "neighbours": "O at 2.10, 2.12, 2.14 and 2.23 Å; H at 1.81 Å; nearest metal Ga at 3.16 Å", "from_the_defect_Å": 1.81, "in_the_perfect_film": "O at 2.06, 2.07, 2.10, 2.14 and 2.36 Å; nearest metal Ga at 3.03 Å", "moved_from_there_Å": 0.97, "in_the_perfect_film_in_r²SCAN": {"C_Q_MHz": 471, "η": 0.34}, "C_Q_MHz": {"r²SCAN": -108, "LAK": -106, "HSE06": -113}, "η": {"r²SCAN": 0.5, "LAK": 0.5, "HSE06": 0.46}}], "other_atoms_within_4_Å": {"columns": "the atom (and its neighbours), its distance from the defect in Å, C_Q in MHz in the perfect film in r²SCAN, the same here in r²SCAN, LAK and HSE06, and η here in r²SCAN", "rows": ["In 18 (5 O and 1 H, was 5 O) 2.06 -196 -161 -161 -171 0.73", "O 77 (In2Zn2, was In2Zn) 2.74 -3.81 -3.72 -3.51 -3.90 0.40", "O 89 (In2Ga) 2.74 4.36 4.35 4.01 4.55 0.23", "O 122 (In2Zn) 2.87 5.09 5.39 5.09 5.58 0.08", "O 157 (In3Zn) 2.92 -1.03 1.05 0.98 1.18 0.80", "Zn 65 (4 O, was 3 O) 2.94 45.7 44.4 45.1 -45.4 0.95", "O 140 (InZn2) 3.11 4.40 4.57 4.18 4.77 0.61", "O 88 (InGa2) 3.21 5.53 5.71 5.29 5.94 0.30", "O 156 (In2Ga2) 3.30 2.23 2.71 2.54 2.83 0.79", "O 106 (InGaZn) 3.34 4.99 5.24 4.78 5.49 0.46", "O 125 (In3Ga) 3.38 -2.58 -2.73 -2.67 -2.79 0.12", "In 17 (5 O) 3.45 204 231 229 246 0.91", "In 8 (5 O) 3.46 -149 -131 -129 -139 0.55", "Ga 38 (4 O) 3.55 -12.1 -9.0 -8.9 -9.4 0.75", "In 5 (6 O) 3.70 -188 -192 -191 -206 0.27", "O 120 (In3Zn) 3.71 2.62 2.74 2.56 2.91 0.55"]}, "run_times": ["r²SCAN ground state, with core levels and field gradients, in VASP, 2 runs (168 to 169 atoms): 661 to 925 s each on 16 vCPUs (AMD EPYC).", "LAK ground state, with core levels and field gradients, in VASP (169 atoms): 887 s on 16 vCPUs (AMD EPYC).", "HSE06 ground state, with core levels and field gradients, in VASP (169 atoms): 3,339 s on 16 vCPUs (Intel Xeon)."]}